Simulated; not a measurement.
{"formula": "La6AuZn2", "space_group": "Fmmm", "property": "Mössbauer parameters", "of": {"nucleus": "197Au"}, "method": {"name": "r²SCAN", "program": "dft", "known_error": "Those of linear gold(I) were 11 to 38% too small, and those of square-planar gold(III) up to 1.9 mm/s off, most of all where the measured one is near zero. These runs use the DFT code's usual PAW data, as the ground state did."}, "notes": ["The hyperfine field rests on the calculated magnetic order, leaves out its orbital and dipolar parts, which can be as large, and isn't given as a value. It has hardly been tested at this nucleus, and may be several times off.", "Spin–orbit coupling is left out, which can move the gradients at and beside Au. In our tests it moved some heavy elements' by next to nothing, and Bi's in Bi₂Se₃ by over half.", "The gradients are those of the magnetic state, whose order, uneven filling of the orbitals or slight distortion can give a site a gradient or an asymmetry that the structure's symmetry forbids.", "The line was fitted to shifts from −1.47 to +2.45 mm/s, so one outside that range may be further off.", "The remaining notes are on the crystal's structure and ground state.", "r²SCAN can give a metal moments that are too large, or that the real one lacks, and can choose the wrong order."], "caution": "The crystal's structure or ground state is in some doubt; see the notes after the results.", "structure": {"cell": {"a": 5.408, "b": 12.645, "c": 16.215}, "sites": [["La", "8h", 0, 0.3609, 0], ["La", "16m", 0, 0.1422, 0.1653], ["Au", "4a", 0, 0, 0], ["Zn", "8i", 0, 0, 0.328]], "relaxed_in": "r²SCAN", "starting_structure": "a calculated one from the Alexandria database"}, "values": {"sites": {"Au": {"isomer_shift_mm_per_s": null, "quadrupole_splitting_mm_per_s": -0.72, "Vzz_1e21_V_per_m2": -6.25, "asymmetry": 0.77, "Vzz_axis": "along b", "contact_hyperfine_field_T": null}}}, "ground_state": {"method": "r²SCAN", "program": "dft", "energy_above_hull_meV_per_atom": 28, "magnetic_order": "ferromagnetic", "kind_of_order_is_decided_in_this_method": false}, "notes_on_the_results": {"notes": ["The parameters are for atoms at rest. Velocities are for the γ ray of 77.3 keV. The splitting has the sign of eQVzz, for the ground level's tabulated quadrupole moment Q of +547 mb (Stone, IAEA, INDC(NDS)-0833, 2021).", "At Au the isomer shift comes out as +6.72 mm/s.", "At Au the calculation gives a contact hyperfine field of +34.0 T, counted as positive along the crystal's net spin moment.", "By Löwdin's projections in the DFT code, Au's d orbitals hold 9.57 electrons, and dxy + dx²−y² − (dxz + dyz)/2 − dz² is −0.01, with z along the axis of Vzz. These counts move charge from anions to cations, so they compare only between sites with like neighbours, and to about 0.03 electron. A positive imbalance makes Vzz more positive, but uneven p orbitals, which aren't counted, often outweigh it.", "The isomer shift is against a source in Pt, from the density at the nucleus by a straight line that is fitted to the measured shifts of 12 sites. It misses those by nearly a fifth of their range, so the shift isn't given as a value.", "The remaining notes are on the crystal's structure and ground state.", "The magnetic order is undecided, since the lowest states are too close to rank with confidence."]}, "run_times": {"this_property": ["r²SCAN single point with electric field gradients (9 atoms, 1,536 k-points, spin-polarised): 1.8 min on 16 vCPUs (Intel Xeon).", "r²SCAN single point with electric field gradients on a coarser k-mesh as a check (9 atoms, 768 k-points, spin-polarised): 2.7 min on 16 vCPUs (Intel Xeon).", "r²SCAN single point (9 atoms, 324 k-points, spin-polarised): 52 s on 16 vCPUs (AMD EPYC).", "Together these used 85 vCPU-minutes."]}}